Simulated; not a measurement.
{"formula": "ThRu2SiC", "space_group": "Cmcm", "property": "electric field gradients and quadrupole couplings", "method": {"name": "r²SCAN", "program": "dft", "known_error": "In our tests on 74 crystals, 83 quadrupole couplings of various elements lay typically 10% from the measured ones, and within 25% four times in five, though small ones can be far off."}, "notes": ["The gradients are for atoms at rest. Vzz is the tensor's principal value of largest size. A coupling is the size of eQVzz/h, for the isotope's tabulated quadrupole moment Q (Stone, IAEA, INDC(NDS)-0833, 2021).", "Spin–orbit coupling is left out, which can move the gradients at and beside Th. In our tests it moved some heavy elements' by next to nothing, and Bi's in Bi₂Se₃ by over half.", "We haven't compared a gradient at Th with measurement, so the known error doesn't cover it."], "caution": "Some of these results are doubtful; see the notes after them.", "structure": {"cell": {"a": 3.948, "b": 11.183, "c": 7.159}, "sites": [["Th", "4c", 0, 0.4445, 0.25], ["Ru", "8f", 0, 0.1641, 0.056], ["Si", "4c", 0, 0.7258, 0.25], ["C", "4a", 0, 0, 0]], "relaxed_in": "r²SCAN", "starting_structure": "a calculated one from the Alexandria database"}, "values": {"sites": {"Th": {"Vzz_1e21_V_per_m2": -10.5, "asymmetry": 0.25, "isotope": "229Th", "quadrupole_coupling_size_MHz": 789, "highest_NQR_line_MHz": 234}, "Ru": {"Vzz_1e21_V_per_m2": -5.27, "asymmetry": 0.54, "Vzz_axis": "at 85° to its shortest bond (to C)", "isotope": "101Ru", "quadrupole_coupling_size_MHz": 58.6, "highest_NQR_line_MHz": 16.7}, "Si": {"Vzz_1e21_V_per_m2": 1.24, "asymmetry": 0.14}, "C": {"Vzz_1e21_V_per_m2": -2.67, "asymmetry": 0.23}}}, "ground_state": {"method": "r²SCAN", "program": "dft", "energy_above_hull_meV_per_atom": 0, "magnetic_order": "none"}, "notes_on_the_results": {"notes": ["By Löwdin's projections, Ru's d orbitals hold 7.26 electrons, and dxy + dx²−y² − (dxz + dyz)/2 − dz² is −0.14, with z along the axis of Vzz. These counts move charge from anions to cations, so they compare only between sites with like neighbours, and to about 0.03 electron. A positive imbalance makes Vzz more positive, but uneven p orbitals, which aren't counted, often outweigh it.", "At Th, Si and C, a coarser mesh of k-points may change the gradient by up to a quarter, or by 0.04 × 10²¹ V/m² where it is small."]}, "run_times": {"this_property": ["r²SCAN single point with electric field gradients, 2 runs (10 atoms): 14 s (1,152 k-points) and 25 s (2,400 k-points) on 16 vCPUs (Intel Xeon).", "r²SCAN single point (10 atoms, 540 k-points): 40 s on 4 vCPUs (Intel Xeon).", "Together these used 13 vCPU-minutes."]}}